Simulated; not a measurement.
{"material": "amorphous Al₂Ba₂O₅ on monolayer MoS₂", "family": "amorphous insulators on monolayer channels", "design": {"channel": "MoS2", "host": "Al", "guest": "Ba", "share": 0.5, "nitrogen": 0}, "what": "one periodic stack of amorphous Al₂Ba₂O₅ and monolayer MoS₂, with two interfaces", "formula": "Al26Ba26Mo12H8O69S24", "method": "A stack is periodic, with one perfect trigonal prismatic sheet of 12 formula units between the two faces of a film of the insulator. The film was melted and quenched alone by the learned potential PET-MAD, with every mass set to 25 u, and four hydrogens on each face, which extra anions balance (two H₂O in an oxide). Restraints kept it within 21 Å, the anions apart, and each hydrogen on an anion near its face. That potential, with D3's dispersion, laid the sheet on the film and set the stack's height. Then r²SCAN+rVV10 relaxed its atoms for up to about eight steps at Γ, and r²SCAN at one other k-point lined up the sheet and the film's middle by the potentials at their atoms. The insulator's edges are medians over 6 cells of the glass alone, which PET-MAD quenched and r²SCAN relaxed. They are from PBE0 with 1/ε∞ of exact exchange, in one snapshot of PET-MAD's zero-point and 300 K vibrations. The sheet is cut from the 2H crystal, as r²SCAN+rVV10 relaxes that. Its edges are the free sheet's in HSE06, each moved as spin–orbit coupling moves r²SCAN's. The code is our DFT code, but for the crystal, the spin–orbit shifts and the glass's ε∞, which are VASP's.", "check_against_measurements": {"summary": "This method failed its check, against 20 barriers for holes by photoemission on MoS₂ and WS₂ of one or more layers. A change of insulator was 1.31 eV off (root mean square), where 0.5 was allowed and predicting no change gives 1.28. The values were 1.0 eV off, and the worst, one each of TiO₂ and ZnO, 2.5 eV. Three changes of channel on silica were 0.95 eV off, against 0.57. Six conduction edges by internal photoemission were from 0.4 eV too low to 1.4 eV too high. These figures are from before hydrogen was tethered to the anions in the melt. The channel's gap, which the barrier for electrons subtracts, is unchecked, as are the density, the permittivity and the bonds.", "properties": {}}, "caveats": ["The barriers rest on the dipoles of the film's faces, which the potential and the assumed amount of hydrogen set, and the standard errors leave that out. The potential feels no long-range field, and nothing keeps a film unpolarised. So a stack's barriers are for the film's middle, between faces whose own can differ by 2 eV. An insulator that is grown on a sheet may meet it quite differently, and its screening of the sheet's gap isn't included.", "A stack has a gap if r²SCAN gives it over 0.3 eV at its one k-point. The others are averaged in, and the mean is unsound if they are the majority.", "By our own rule, a cell is partly crystallised if its cations' strongest Bragg peak is over half a perfect crystal's. Glassy ones have 0.15 to 0.4 of it, and some lie between.", "The hybrid's gaps of these glasses can miss those of real films by about 2 eV either way. Silica's is 9.9 eV against a measured 8.9 (Afanas'ev and Stesmans, 2000).", "The quick quench leaves defects in some films, such as molecules of water, or silicon with under four anions."], "against_photoemission": "This very pair wasn't compared. In the check's Al₂O₃ on monolayer MoS₂, the insulator's conduction edge over the channel's valence edge is 0.31 eV above one group's measured value, and the barrier for holes is 0.61 eV below one group's measured value. In the check's Al₂O₃ on multilayer MoS₂, the barrier for holes is within 0.1 eV of the median of 2 series of measurements (whose values span 0.0 eV). In the check's Al₀.₅₇Hf₀.₄₃O₁.₇₂ on multilayer MoS₂, the barrier for holes is 0.18 eV below one group's measured value. In the check's Al₀.₇₁Hf₀.₂₉O₁.₆₅ on multilayer MoS₂, the barrier for holes is 0.25 eV below one group's measured value. This design may miss by another amount.", "this_stack": {"electron_barrier_ev": null, "hole_barrier_ev": null, "r2scan_gap_at_one_k_point_ev": 0.117}, "mean_of_all_stacks": {"electron_barrier_ev": null, "hole_barrier_ev": null, "percent_with_a_gap": 31.25}, "partly_crystallised": false, "strongest_bragg_peak_of_the_cations": 0.215, "closest_pair_across_without_hydrogen": {"atoms": "S–O", "angstrom": 3.05}, "hydrogens_on_no_anion": 0, "oxygens_with_two_or_more_hydrogens": 0, "quench_ps": 15.0, "structure_from_learned_potential": {"lattice_angstrom": [[11.0, 0.0, 0.0], [-5.5, 9.526, 0.0], [0.0, 0.0, 28.286]], "sites_fractional": [["Mo", 0.1734, 0.6674, 0.0487], ["S", 0.8427, 0.3352, 0.993], ["S", 0.8416, 0.3356, 0.1031], ["Mo", 0.3415, 0.0014, 0.0486], ["S", 0.0087, 0.6677, 0.9933], ["S", 0.0073, 0.6672, 0.1035], ["Mo", 0.1744, 0.1662, 0.0495], ["S", 0.8422, 0.8338, 0.9933], ["S", 0.8427, 0.8356, 0.1028], ["Mo", 0.3413, 0.5009, 0.0498], ["S", 0.01, 0.1684, 0.9938], ["S", 0.0063, 0.1677, 0.1033], ["Mo", 0.5081, 0.8337, 0.0482], ["S", 0.1751, 0.5013, 0.9945], ["S", 0.1731, 0.5011, 0.1039], ["Mo", 0.5104, 0.3353, 0.0497], ["S", 0.1753, 0.0016, 0.9938], ["S", 0.1737, 0.9989, 0.1038], ["Mo", 0.6757, 0.6676, 0.0485], ["S", 0.3433, 0.3335, 0.9963], ["S", 0.3423, 0.3341, 0.1048], ["Mo", 0.8427, 0.0008, 0.048], ["S", 0.5071, 0.6659, 0.9941], ["S", 0.5097, 0.6697, 0.1038], ["Mo", 0.6763, 0.1691, 0.048], ["S", 0.3415, 0.8342, 0.9937], ["S", 0.3417, 0.8343, 0.103], ["Mo", 0.8423, 0.5016, 0.0482], ["S", 0.5083, 0.1692, 0.9938], ["S", 0.5103, 0.1681, 0.1034], ["Mo", 0.0084, 0.8333, 0.0483], ["S", 0.6741, 0.5002, 0.9938], ["S", 0.6773, 0.5028, 0.1039], ["Mo", 0.0073, 0.3343, 0.0484], ["S", 0.675, 0.0007, 0.9932], ["S", 0.676, 0.0012, 0.1022], ["O", 0.729, 0.9876, 0.7851], ["O", 0.5204, 0.0248, 0.747], ["Ba", 0.3891, 0.6585, 0.8782], ["O", 0.4249, 0.7881, 0.2665], ["O", 0.3492, 0.094, 0.208], ["O", 0.3985, 0.3046, 0.5227], ["O", 0.7125, 0.632, 0.626], ["Al", 0.3948, 0.9888, 0.7049], ["Al", 0.1605, 0.3141, 0.8497], ["O", 0.1678, 0.7088, 0.877], ["Ba", 0.3875, 0.5914, 0.4361], ["O", 0.7122, 0.961, 0.4075], ["O", 0.2973, 0.8067, 0.6917], ["O", 0.1706, 0.0093, 0.4972], ["Ba", 0.8445, 0.6784, 0.4756], ["O", 0.0883, 0.4653, 0.6379], ["Al", 0.5719, 0.3466, 0.518], ["Al", 0.5418, 0.9051, 0.7816], ["O", 0.9601, 0.6777, 0.5609], ["O", 0.6105, 0.6767, 0.846], ["O", 0.7605, 0.2184, 0.2124], ["Ba", 0.3557, 0.1509, 0.612], ["O", 0.8613, 0.39, 0.2893], ["O", 0.0872, 0.1498, 0.222], ["Ba", 0.0631, 0.2253, 0.6321], ["Ba", 0.6475, 0.4561, 0.3691], ["O", 0.6427, 0.0929, 0.4728], ["O", 0.8723, 0.8963, 0.5274], ["Ba", 0.4631, 0.8958, 0.5305], ["Al", 0.7449, 0.2763, 0.4681], ["Ba", 0.9033, 0.1123, 0.477], ["Al", 0.709, 0.3045, 0.2525], ["O", 0.681, 0.8534, 0.318], ["Al", 0.0792, 0.7827, 0.6056], ["Al", 0.9991, 0.4856, 0.4116], ["Al", 0.2085, 0.5179, 0.3284], ["O", 0.8823, 0.4277, 0.7126], ["O", 0.532, 0.4844, 0.7701], ["O", 0.6735, 0.516, 0.5408], ["Ba", 0.0025, 0.9109, 0.274], ["Ba", 0.5216, 0.406, 0.858], ["Ba", 0.1658, 0.2131, 0.3682], ["Al", 0.7571, 0.2668, 0.5744], ["O", 0.5757, 0.16, 0.285], ["O", 0.1102, 0.1676, 0.5474], ["O", 0.4299, 0.8718, 0.8307], ["Ba", 0.2582, 0.5791, 0.7265], ["Ba", 0.7019, 0.5253, 0.7033], ["O", 0.4832, 0.0267, 0.649], ["Ba", 0.0681, 0.8277, 0.7328], ["O", 0.2331, 0.2073, 0.8356], ["O", 0.5866, 0.2264, 0.5561], ["Ba", 0.739, 0.1563, 0.6953], ["O", 0.9293, 0.5624, 0.3731], ["O", 0.2503, 0.8145, 0.5931], ["O", 0.6506, 0.4198, 0.2369], ["Al", 0.5717, 0.9889, 0.4218], ["Ba", 0.7616, 0.8843, 0.6179], ["O", 0.0591, 0.6105, 0.4574], ["O", 0.1528, 0.6879, 0.7821], ["O", 0.1363, 0.6243, 0.3027], ["O", 0.5616, 0.5949, 0.2708], ["O", 0.3614, 0.6306, 0.5207], ["Ba", 0.0229, 0.3496, 0.2196], ["Al", 0.7595, 0.8533, 0.3733], ["O", 0.6971, 0.6899, 0.4022], ["Al", 0.7141, 0.5959, 0.2516], ["O", 0.0004, 0.0041, 0.7855], ["Al", 0.6036, 0.6671, 0.7837], ["O", 0.3243, 0.3439, 0.6548], ["Al", 0.845, 0.9471, 0.7528], ["O", 0.9951, 0.6738, 0.6547], ["Al", 0.4491, 0.0989, 0.3314], ["Ba", 0.8081, 0.9978, 0.8716], ["O", 0.7916, 0.1484, 0.6035], ["Ba", 0.7842, 0.1422, 0.3351], ["O", 0.7663, 0.7587, 0.7507], ["Al", 0.2322, 0.1986, 0.4998], ["O", 0.1917, 0.8293, 0.2362], ["O", 0.3944, 0.2239, 0.338], ["Ba", 0.2912, 0.2665, 0.7426], ["O", 0.0201, 0.9569, 0.8842], ["O", 0.1881, 0.265, 0.4519], ["Ba", 0.5245, 0.9985, 0.2068], ["Al", 0.9489, 0.561, 0.3121], ["O", 0.2116, 0.9473, 0.8153], ["Al", 0.3808, 0.8401, 0.636], ["O", 0.2895, 0.0628, 0.7052], ["Ba", 0.2013, 0.8502, 0.4164], ["O", 0.1335, 0.468, 0.3847], ["O", 0.3882, 0.615, 0.3401], ["O", 0.2137, 0.4481, 0.8082], ["O", 0.5513, 0.0908, 0.3781], ["Al", 0.1189, 0.0274, 0.8311], ["Al", 0.7935, 0.5691, 0.588], ["Al", 0.5184, 0.7159, 0.2979], ["O", 0.8637, 0.311, 0.4215], ["O", 0.4989, 0.7358, 0.7623], ["Al", 0.0476, 0.9805, 0.5442], ["O", 0.8543, 0.6414, 0.2922], ["O", 0.8098, 0.7377, 0.212], ["O", 0.9438, 0.9674, 0.3624], ["O", 0.8111, 0.4232, 0.6126], ["Ba", 0.373, 0.3185, 0.2526], ["O", 0.3016, 0.926, 0.3256], ["Ba", 0.1054, 0.5412, 0.5403], ["O", 0.1636, 0.3694, 0.2943], ["O", 0.7441, 0.3947, 0.8682], ["Al", 0.9571, 0.4964, 0.6569], ["Al", 0.2482, 0.8152, 0.8248], ["Al", 0.2741, 0.7949, 0.2839], ["O", 0.271, 0.3994, 0.9007], ["O", 0.414, 0.8443, 0.4395], ["O", 0.491, 0.7814, 0.6164], ["Ba", 0.4492, 0.5357, 0.5867], ["O", 0.0794, 0.9428, 0.6022], ["O", 0.9835, 0.2421, 0.8613], ["O", 0.65, 0.3652, 0.4616], ["Ba", 0.9654, 0.4479, 0.8178], ["O", 0.8829, 0.0269, 0.6966], ["O", 0.8514, 0.3213, 0.5201], ["H", 0.0819, 0.1098, 0.1913], ["H", 0.2436, 0.9266, 0.2236], ["H", 0.308, 0.0923, 0.1779], ["H", 0.765, 0.7522, 0.1854], ["H", 0.0084, 0.8679, 0.8936], ["H", 0.16, 0.7471, 0.9066], ["H", 0.239, 0.3409, 0.9283], ["H", 0.7617, 0.3714, 0.8992]]}, "structure_after_r2scan": {"lattice_angstrom": [[11.0, 0.0, 0.0], [-5.5, 9.526, 0.0], [0.0, 0.0, 28.286]], "sites_fractional": [["Mo", 0.2, 0.7102, 0.0476], ["S", 0.8683, 0.3778, 0.9919], ["S", 0.8678, 0.3772, 0.1027], ["Mo", 0.3684, 0.0451, 0.0475], ["S", 0.0338, 0.71, 0.9922], ["S", 0.0338, 0.7107, 0.1029], ["Mo", 0.2015, 0.2107, 0.0476], ["S", 0.8664, 0.8755, 0.9922], ["S", 0.8683, 0.8777, 0.1025], ["Mo", 0.3677, 0.5438, 0.0481], ["S", 0.0347, 0.2103, 0.9922], ["S", 0.034, 0.2104, 0.1024], ["Mo", 0.5342, 0.8768, 0.0472], ["S", 0.202, 0.5449, 0.9925], ["S", 0.1998, 0.5433, 0.103], ["Mo", 0.536, 0.3772, 0.0486], ["S", 0.2014, 0.0442, 0.992], ["S", 0.2001, 0.0434, 0.1021], ["Mo", 0.7007, 0.71, 0.0478], ["S", 0.3712, 0.3781, 0.9936], ["S", 0.3678, 0.3766, 0.1036], ["Mo", 0.868, 0.0434, 0.0471], ["S", 0.5337, 0.7095, 0.9923], ["S", 0.5345, 0.7111, 0.1031], ["Mo", 0.7019, 0.2112, 0.0472], ["S", 0.3674, 0.8777, 0.9924], ["S", 0.3666, 0.877, 0.1021], ["Mo", 0.868, 0.5439, 0.0475], ["S", 0.535, 0.2118, 0.9923], ["S", 0.5363, 0.2101, 0.1032], ["Mo", 0.034, 0.8768, 0.0472], ["S", 0.7006, 0.5433, 0.9926], ["S", 0.7025, 0.5445, 0.1034], ["Mo", 0.0343, 0.3773, 0.0472], ["S", 0.7009, 0.0436, 0.9919], ["S", 0.7021, 0.0441, 0.1021], ["O", 0.7221, 0.9796, 0.783], ["O", 0.51, 0.0169, 0.7462], ["Ba", 0.3483, 0.624, 0.8553], ["O", 0.4257, 0.778, 0.266], ["O", 0.357, 0.0903, 0.2035], ["O", 0.3894, 0.2881, 0.5238], ["O", 0.6989, 0.6126, 0.6279], ["Al", 0.381, 0.9732, 0.7047], ["Al", 0.1307, 0.2855, 0.8507], ["O", 0.1931, 0.7461, 0.8876], ["Ba", 0.3919, 0.5936, 0.4352], ["O", 0.7021, 0.9459, 0.4072], ["O", 0.2862, 0.7892, 0.6935], ["O", 0.1573, 0.9968, 0.497], ["Ba", 0.8361, 0.667, 0.4778], ["O", 0.0777, 0.4521, 0.6407], ["Al", 0.5629, 0.3308, 0.5191], ["Al", 0.5364, 0.9026, 0.7818], ["O", 0.9477, 0.6603, 0.5627], ["O", 0.6058, 0.6727, 0.8475], ["O", 0.7608, 0.2106, 0.2099], ["Ba", 0.342, 0.1346, 0.6125], ["O", 0.8593, 0.3779, 0.2883], ["O", 0.087, 0.1373, 0.2215], ["Ba", 0.0544, 0.213, 0.6331], ["Ba", 0.6463, 0.4392, 0.372], ["O", 0.6427, 0.0854, 0.4727], ["O", 0.8612, 0.8838, 0.5287], ["Ba", 0.466, 0.8929, 0.5328], ["Al", 0.7435, 0.2689, 0.4688], ["Ba", 0.8963, 0.0984, 0.4771], ["Al", 0.7083, 0.2947, 0.251], ["O", 0.6817, 0.8397, 0.3172], ["Al", 0.0679, 0.7686, 0.6066], ["Al", 0.9979, 0.4799, 0.4116], ["Al", 0.2057, 0.5062, 0.3283], ["O", 0.8737, 0.4198, 0.7153], ["O", 0.5175, 0.4758, 0.7738], ["O", 0.6623, 0.4998, 0.5423], ["Ba", 0.9951, 0.9, 0.2768], ["Ba", 0.5124, 0.4009, 0.861], ["Ba", 0.1648, 0.2045, 0.3697], ["Al", 0.75, 0.2539, 0.575], ["O", 0.5738, 0.1494, 0.2832], ["O", 0.1022, 0.1562, 0.5484], ["O", 0.4409, 0.8854, 0.8338], ["Ba", 0.2533, 0.5607, 0.7231], ["Ba", 0.6774, 0.5014, 0.7044], ["O", 0.4684, 0.0093, 0.6487], ["Ba", 0.0571, 0.8012, 0.7373], ["O", 0.2155, 0.1875, 0.8434], ["O", 0.5786, 0.2106, 0.5569], ["Ba", 0.7275, 0.1438, 0.693], ["O", 0.9298, 0.5546, 0.3713], ["O", 0.2383, 0.7979, 0.5937], ["O", 0.6513, 0.4103, 0.2342], ["Al", 0.5667, 0.9811, 0.422], ["Ba", 0.7522, 0.8665, 0.6193], ["O", 0.0528, 0.6028, 0.4578], ["O", 0.1669, 0.6748, 0.7945], ["O", 0.1355, 0.6118, 0.3005], ["O", 0.5602, 0.5853, 0.2672], ["O", 0.3638, 0.6249, 0.5211], ["Ba", 0.0232, 0.3396, 0.2209], ["Al", 0.7544, 0.8405, 0.3739], ["O", 0.6913, 0.6766, 0.4025], ["Al", 0.714, 0.5859, 0.2494], ["O", 0.9914, 0.9926, 0.7862], ["Al", 0.5982, 0.6604, 0.7851], ["O", 0.3203, 0.3342, 0.6591], ["Al", 0.8389, 0.9381, 0.752], ["O", 0.9864, 0.6623, 0.6566], ["Al", 0.4479, 0.0881, 0.3304], ["Ba", 0.7762, 0.9644, 0.8707], ["O", 0.7814, 0.1316, 0.6029], ["Ba", 0.7852, 0.1339, 0.3366], ["O", 0.7559, 0.7485, 0.7505], ["Al", 0.2232, 0.1871, 0.5004], ["O", 0.1969, 0.821, 0.2342], ["O", 0.3937, 0.2136, 0.3372], ["Ba", 0.2725, 0.2402, 0.7466], ["O", 0.9956, 0.9257, 0.8839], ["O", 0.1806, 0.2561, 0.453], ["Ba", 0.5256, 0.9874, 0.2074], ["Al", 0.9482, 0.5499, 0.3105], ["O", 0.2057, 0.9432, 0.8136], ["Al", 0.3669, 0.8218, 0.637], ["O", 0.2691, 0.0395, 0.7046], ["Ba", 0.1931, 0.8421, 0.417], ["O", 0.1354, 0.4659, 0.3853], ["O", 0.3866, 0.5994, 0.3383], ["O", 0.1792, 0.401, 0.8024], ["O", 0.5513, 0.0839, 0.3773], ["Al", 0.1033, 0.0096, 0.8333], ["Al", 0.7812, 0.5517, 0.5896], ["Al", 0.5181, 0.7034, 0.2968], ["O", 0.8608, 0.3057, 0.4215], ["O", 0.4845, 0.7249, 0.7674], ["Al", 0.0371, 0.9687, 0.5448], ["O", 0.8571, 0.6318, 0.2887], ["O", 0.8056, 0.7301, 0.2095], ["O", 0.9396, 0.9572, 0.3639], ["O", 0.7995, 0.4068, 0.615], ["Ba", 0.3743, 0.3072, 0.2533], ["O", 0.3007, 0.9148, 0.3248], ["Ba", 0.1026, 0.5343, 0.5401], ["O", 0.1536, 0.3529, 0.2958], ["O", 0.7273, 0.3782, 0.8643], ["Al", 0.9468, 0.4851, 0.6587], ["Al", 0.2567, 0.8261, 0.8303], ["Al", 0.2738, 0.7841, 0.2831], ["O", 0.237, 0.3915, 0.901], ["O", 0.4078, 0.8402, 0.4407], ["O", 0.4769, 0.7604, 0.6199], ["Ba", 0.4392, 0.5197, 0.5874], ["O", 0.0693, 0.929, 0.6023], ["O", 0.9549, 0.2158, 0.8633], ["O", 0.6435, 0.3528, 0.4628], ["Ba", 0.942, 0.4166, 0.8102], ["O", 0.8764, 0.0185, 0.6962], ["O", 0.8474, 0.3137, 0.5213], ["H", 0.0782, 0.0919, 0.1915], ["H", 0.2454, 0.9182, 0.2225], ["H", 0.2973, 0.0821, 0.1773], ["H", 0.7473, 0.753, 0.1907], ["H", 0.9829, 0.8343, 0.891], ["H", 0.2227, 0.8025, 0.9158], ["H", 0.1962, 0.3347, 0.9289], ["H", 0.7391, 0.3242, 0.8888]]}, "definitions": "The barrier for holes is the channel's valence edge less the insulator's, and that for electrons is the insulator's conduction edge less the channel's. By our own rule, the glass's valence edge passes over one filled level for every 20 anions, which in oxides usually puts it 0.2 to 0.7 eV under the highest, and with nitrogen can put it further. Its conduction edge passes over up to as many empty levels that are spread over fewer than ten atoms.", "notes_on_the_results": {"why_null": "Most of this design's stacks have no gap, so charge can cross their interfaces and pin the line-up. The mean barriers are left null, as are those of each stack with no gap."}, "run_times": ["r²SCAN and HSE06 on the channel in our DFT code, 2 runs (3 to 12 atoms): 8 to 30 s each on 16 vCPUs (AMD EPYC, Intel Xeon).", "melt, quench and vibrations of the glass with PET-MAD, 6 runs (108 atoms): 2,791 to 3,076 s each on 4 vCPUs (AMD EPYC).", "r²SCAN relaxation of the glass in our DFT code, 6 runs (108 atoms): 156 to 1,293 s each on 16 vCPUs (AMD EPYC, Intel Xeon).", "levels of the glass in our DFT code, once with HSE06 and twice with dielectric-dependent PBE0, 6 runs (108 atoms): 213 to 535 s each on 16 vCPUs (AMD EPYC, Intel Xeon).", "melt and quench of the film with PET-MAD, 16 runs (129 atoms): 1,445 to 2,740 s each on 4 vCPUs (AMD EPYC, Intel Xeon).", "relaxation of the sheet on the film with PET-MAD and D3, 16 runs (165 atoms): 342 to 574 s each on 4 vCPUs (AMD EPYC).", "r²SCAN+rVV10 relaxation of the stack in our DFT code, 16 runs (165 atoms): 87 to 425 s each on 16 vCPUs (AMD EPYC, Intel Xeon)."]}